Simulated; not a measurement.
{"formula": "La2Co2Sn", "space_group": "Cmmm", "property": "orbital make-up of the electronic states", "method": {"name": "r²SCAN, with Löwdin's projections of the states", "program": "our DFT code", "known_error": "In our tests on 61 crystals, our DFT code and VASP agreed within 0.05 eV on a centre and 1 point on a share nine times in ten, but another choice of orbitals often changes a share by 10 to 60% of itself, and typically moves a centre by 0.1 eV, or by 0.3 for an early metal's d and 0.7 for a metal's p."}, "notes": ["Our DFT code projects the states on free atoms' orbitals, made orthogonal by Löwdin's method, and our own script averages over energy, so counts and shares are approximate.", "A shell's centre is the mean energy of the middle 80% of its filled states, over all its element's atoms, and its marks are the means around their 10% and 90% points. Its count includes its share of the bonds, so a formally empty shell has one too.", "Energies are from the Fermi level, and states are counted down to −12 eV, or −17 for La 5d, Sn 5s and Sn 5p. A shell may have gaps between its marks, so its centre is a mean and needn't be a level. Weight in a distant band can pull a mark far out, and the centre too.", "Densities of states are of both spins, and are converged to about 5%, except beside narrow peaks and in dips. Those at the Fermi level are averaged over about 0.1 eV, so beside a steep edge they take in its tail.", "The rest of the states lies in shells that aren't named, such as most elements' outer s, or in no orbital, as between the atoms. Most metals' empty p shells aren't projected on, so their neighbours' counts and shares take in part of that weight.", "The d shell of La is wide enough to take in part of the neighbours' states, so its weight in the filled states and at the Fermi level can be too high.", "The f shell of La is empty in the free atom, so its count is mixed in from other states, and its weight in the filled states and at the Fermi level depends much on the projection.", "These states are calculated without spin–orbit coupling, which would split Sn 5p.", "The remaining notes are on the crystal's structure and ground state.", "r²SCAN puts the magnetic metals Cr, Fe and Co too low in energy beside many of their compounds, so one that has been made can seem unstable, most of all where that element is among its competing phases.", "r²SCAN can give a metal moments that are too large, or that the real one lacks, and can choose the wrong order."], "structure": {"cell": {"a": 3.92, "b": 14.19, "c": 4.271}, "sites": [["La", "4i", 0, 0.1313, 0], ["Co", "4j", 0, 0.2897, 0.5], ["Sn", "2c", 0.5, 0, 0.5]], "relaxed_in": "r²SCAN", "starting_structure": "a calculated one from the Alexandria database"}, "values": {"filled_shells": {"La 5d": {"electrons_per_atom": 2.3, "centre_eV": -2.01, "lower_mark_eV": -5.1, "upper_mark_eV": -0.5}, "La 4f": {"electrons_per_atom": 0.2, "centre_eV": -1.31, "lower_mark_eV": -3.1, "upper_mark_eV": -0.3}, "Co 3d": {"electrons_per_atom": 7.8, "centre_eV": -2.15, "lower_mark_eV": -3.6, "upper_mark_eV": -0.8}, "Sn 5s": {"electrons_per_atom": 1.4, "centre_eV": -7.19, "lower_mark_eV": -7.8, "upper_mark_eV": -4.7}, "Sn 5p": {"electrons_per_atom": 2.9, "centre_eV": -1.85, "lower_mark_eV": -3.7, "upper_mark_eV": -0.5}}, "states_at_the_fermi_level_per_eV_per_atom": 0.62, "mean_states_per_eV_per_atom_in_ranges_from_the_fermi_level": {"−1.5 to 0 eV": 1.1, "−0.3 to 0 eV": 0.57, "0 to 0.3 eV": 0.63, "0 to 1.5 eV": 0.96}, "shares_at_the_fermi_level_percent": {"La 5d": 33, "Co 3d": 30, "Sn 5p": 17, "La 4f": 5, "Sn 5s": 1, "the rest": 14}, "states_at_the_fermi_level_per_eV_per_atom_of_its_element": {"La 5d": 0.51, "La 4f": 0.076, "Co 3d": 0.47, "Sn 5s": 0.036, "Sn 5p": 0.53}}, "ground_state": {"method": "r²SCAN", "program": "our DFT code", "energy_above_hull_meV_per_atom": 135, "magnetic_order": "antiferromagnetic"}, "notes_on_the_results": {"notes": ["Within 1.5 eV of the Fermi level the density of states, per eV and atom and averaged over about 0.1 eV, is highest (1.99) at the lower end of that range. Within 1.5 eV of the Fermi level it is lowest (0.50) at +0.30 eV."]}, "run_times": {"this_property": ["Our DFT code, r²SCAN single point with density of states (10 atoms, 9×9×9 k-mesh, 17×17×17 k-mesh for the density of states, spin-polarised): 2.5 min on 16 vCPUs (Intel Xeon)."]}}